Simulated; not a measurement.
{"series": "Exchange of hydroxide, oxide or water for H₄SiO₄, to give Si(IV) with n × silicate, at a net charge of −1", "what_changes": "the number of ligands, n", "about": "These values are gathered from the members' own records, and the series may have further members that aren't given here. A pair of members is compared in the methods that have both. The methods disagree on it if two put it in opposite orders, each by more than any stated margin, and it's otherwise too close to tell if one is within that margin. Signs are counted likewise. A percentage is null where the mean size is within the margin. Agreement between methods doesn't show that they're right.", "quantities": [{"quantity": "log₁₀ K of exchange, with 12 outer waters", "methods_and_checks": ["Single points in def2-TZVPD and SMD water, with any CCSD(T) in a local approximation (DLPNO) and near its basis limit, on B3LYP-D4's structures and vibrations of the lowest forms that a learned potential proposed, at 25 °C. Any CCSD(T) has ωB97M-V's outer waters. All methods share their arrangements, which scatter by about 6 kJ/mol a solute, so small differences between members may be chance. We found too few measured constants of this sort to check it. As a rough guide, this is the check of our binding constants. Against 553 binding constants that were measured, or follow from measured constants, ωB97M-V's values with 12 outer waters were 2.5 powers of ten off on average (50% of their mean size), with a mean error of +1.8."], "members": [{"member": "n = 1", "note": "[SiO(OH)₃]⁻ + H₄SiO₄ ⇌ [Si(H₂SiO₄)(OH)₃]⁻ + H₂O.", "ωB97M-V": 2.1, "PBE0-D3(BJ)": 2.4, "r²SCAN-D4": 1.8, "CCSD(T)": 2.3}, {"member": "n = 2", "note": "[Si(H₂SiO₄)(OH)₃]⁻ + H₄SiO₄ ⇌ [Si(H₂SiO₄)(H₃SiO₄)(OH)₂]⁻ + H₂O.", "ωB97M-V": 3.9, "PBE0-D3(BJ)": 3.7, "r²SCAN-D4": 2.9, "CCSD(T)": 4.1}], "agreement": {"margin": 0.5, "all methods": {"on_each_member's_sign": {"agree": 2, "disagree": 0}, "on_each_pair's_order": {"agree": 1, "disagree": 0}}, "PBE0-D3(BJ) against ωB97M-V": {"on_each_member's_sign": {"agree": 2, "disagree": 0}, "on_each_pair's_order": {"agree": 1, "disagree": 0}, "mean_difference": 0.05, "mean_absolute_difference_as_percent_of_the_mean_size": 8.3, "mean_absolute_difference_in_changes_between_members_as_percent_of_their_mean_size": 27.8}, "r²SCAN-D4 against ωB97M-V": {"on_each_member's_sign": {"agree": 2, "disagree": 0}, "on_each_pair's_order": {"agree": 1, "disagree": 0}, "mean_difference": -0.65, "mean_absolute_difference_as_percent_of_the_mean_size": 21.7, "mean_absolute_difference_in_changes_between_members_as_percent_of_their_mean_size": 38.9}, "CCSD(T) against ωB97M-V": {"on_each_member's_sign": {"agree": 2, "disagree": 0}, "on_each_pair's_order": {"agree": 1, "disagree": 0}, "mean_difference": 0.2, "mean_absolute_difference_as_percent_of_the_mean_size": 6.7, "mean_absolute_difference_in_changes_between_members_as_percent_of_their_mean_size": 0.0}}}, {"quantity": "log₁₀ K of exchange, with no outer waters", "methods_and_checks": ["Single points in def2-TZVPD and SMD water, with any CCSD(T) in a local approximation (DLPNO) and near its basis limit, on B3LYP-D4's structures and vibrations of the lowest forms that a learned potential proposed, at 25 °C. Each species' form was chosen by ωB97M-V, allowing for outer waters, and so needn't be its lowest without them, or in another method. We found too few measured constants of this sort to check it. As a rough guide, this is the check of our binding constants. Against 553 binding constants that were measured, or follow from measured constants, ωB97M-V's values with no outer waters were 9.3 powers of ten off on average (185% of their mean size), with a mean error of +9.3."], "members": [{"member": "n = 1", "note": "[SiO(OH)₃]⁻ + H₄SiO₄ ⇌ [Si(H₂SiO₄)(OH)₃]⁻ + H₂O.", "ωB97M-V": 3.0, "PBE0-D3(BJ)": 3.5, "r²SCAN-D4": 3.6, "LC-ωPBE-D3(BJ)": 3.4, "CCSD(T)": 3.2}, {"member": "n = 2", "note": "[Si(H₂SiO₄)(OH)₃]⁻ + H₄SiO₄ ⇌ [Si(H₂SiO₄)(H₃SiO₄)(OH)₂]⁻ + H₂O.", "ωB97M-V": 4.4, "PBE0-D3(BJ)": 5.0, "r²SCAN-D4": 5.0, "LC-ωPBE-D3(BJ)": 5.0, "CCSD(T)": 4.5}], "agreement": {"margin": 0.5, "all methods": {"on_each_member's_sign": {"agree": 2, "disagree": 0}, "on_each_pair's_order": {"agree": 1, "disagree": 0}}, "PBE0-D3(BJ) against ωB97M-V": {"on_each_member's_sign": {"agree": 2, "disagree": 0}, "on_each_pair's_order": {"agree": 1, "disagree": 0}, "mean_difference": 0.55, "mean_absolute_difference_as_percent_of_the_mean_size": 14.9, "mean_absolute_difference_in_changes_between_members_as_percent_of_their_mean_size": 7.1}, "r²SCAN-D4 against ωB97M-V": {"on_each_member's_sign": {"agree": 2, "disagree": 0}, "on_each_pair's_order": {"agree": 1, "disagree": 0}, "mean_difference": 0.6, "mean_absolute_difference_as_percent_of_the_mean_size": 16.2, "mean_absolute_difference_in_changes_between_members_as_percent_of_their_mean_size": 0.0}, "LC-ωPBE-D3(BJ) against ωB97M-V": {"on_each_member's_sign": {"agree": 2, "disagree": 0}, "on_each_pair's_order": {"agree": 1, "disagree": 0}, "mean_difference": 0.5, "mean_absolute_difference_as_percent_of_the_mean_size": 13.5, "mean_absolute_difference_in_changes_between_members_as_percent_of_their_mean_size": 14.3}, "CCSD(T) against ωB97M-V": {"on_each_member's_sign": {"agree": 2, "disagree": 0}, "on_each_pair's_order": {"agree": 1, "disagree": 0}, "mean_difference": 0.15, "mean_absolute_difference_as_percent_of_the_mean_size": 4.1, "mean_absolute_difference_in_changes_between_members_as_percent_of_their_mean_size": 7.1}}}, {"quantity": "the product's shortest bond from the centre to that ligand, in Å", "methods_and_checks": ["B3LYP-D4 in C-PCM water, with no outer waters. Each species' form was chosen by ωB97M-V, allowing for outer waters, and so needn't be its lowest without them, or in another method."], "members": [{"member": "n = 1", "note": "In [Si(H₂SiO₄)(OH)₃]⁻.", "B3LYP-D4": 1.632}, {"member": "n = 2", "note": "In [Si(H₂SiO₄)(H₃SiO₄)(OH)₂]⁻.", "B3LYP-D4": 1.617}]}]}